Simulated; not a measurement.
{"formula": "Ru4Al3Si", "space_group": "P4/mmm", "property": "Bader charges", "method": {"name": "r²SCAN, with Bader's analysis of the density", "program": "our DFT code", "known_error": "In our tests on over 100 crystals, our DFT code's and VASP's mean charges of an element differed by 0.01 e in the median, and by about 0.3 e at most, in perchlorates, where our DFT code's match a calculation with all the electrons."}, "notes": ["Sites are numbered by element in the order of the structure's list, and are given only where an element's atoms differ by 0.05 e or more.", "A Bader charge is not an oxidation state: in a salt it's usually smaller, and in an alloy it also counts how the atoms share the space.", "Our own script averages the atoms' charges, and gives any maximum of the density on a bond between two like atoms of a non-metal or metalloid to those atoms.", "Electrons between the atoms, as in an electride, count as an atom's unless the density has a maximum there."], "values": {"mean_charges_e": {"Ru": -1.77, "Al": 2.09, "Si": 0.81}, "charges_of_unlike_sites_e": {"Ru1": -2.17, "Ru2": -1.37}, "mean_basin_volumes_Å3": {"Ru": 19.9, "Al": 4.9, "Si": 9.7}}, "structure": {"cell": {"a": 2.954, "c": 11.905}, "sites": [["Ru", "2g", 0, 0, 0.1268], ["Ru", "2g", 0, 0, 0.3831], ["Al", "1c", 0.5, 0.5, 0], ["Al", "2h", 0.5, 0.5, 0.2505], ["Si", "1d", 0.5, 0.5, 0.5]], "relaxed_in": "r²SCAN", "starting_structure": "a calculated one from the Alexandria database"}, "ground_state": {"method": "r²SCAN", "program": "our DFT code", "energy_above_hull_meV_per_atom": 13, "magnetic_order": "none"}, "notes_on_the_results": {"notes": ["The remaining notes are on the crystal's structure and ground state.", "The crystal lies 13 meV per atom above another structure of this formula, one built by analogy with a form of V₃Ru₄Si, in space group R-3m."]}, "run_times": {"this_property": ["Our DFT code, r²SCAN single point with Bader charges (8 atoms, 864 k-points): 22 s on 4 vCPUs (AMD EPYC)."]}}